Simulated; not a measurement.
{"formula": "LaPt4Sn", "space_group": "F-43m", "property": "optical response and colour of a metal", "method": {"name": "r²SCAN", "program": "dft", "known_error": "In our tests on 21 metals, its reflectance near 633 nm missed the measured one by 4 percentage points in the median, but by 19 to 28 in copper, TiN and AuAl₂, and in an earlier test by 38 in VN."}, "notes": ["The spectrum is that of independent particles, without local fields or spin–orbit coupling. The free electrons' damping isn't calculated, but taken as 0.1 eV. The transitions between bands are smeared by 0.1 eV, and their lifetimes, which would smooth peaks and dips, are left out.", "A reflectance is a flat surface's at normal incidence, and the colour is that of its mirror reflection in daylight. They and ε are means over polarisations. The film is free-standing and has that mean ε, and the sunlight is AM1.5G. The sphere is far smaller than the wavelength, and a value for a range is a mean over photon energy. The dip is the lowest clear local minimum from 390 to 750 nm, and its place is only rough.", "r²SCAN misplaces the f levels of La, so the transitions from or to them are unreliable.", "The lowest plasmon is taken as the first energy at which ε₁ rises through zero with an ε₂ under 2, or under 5 if that zero is sharp. The strongest peak of energy loss can lie far higher. Over 8 eV ε₁ often grazes zero, so the plasmon can be many eV wide, and another zero could have counted. Its energy hasn't been tested against measurement."], "structure": {"cell": {"a": 7.709}, "sites": [["La", "4a", 0, 0, 0], ["Pt", "16e", 0.6245, 0.6245, 0.6245], ["Sn", "4c", 0.25, 0.25, 0.25]], "relaxed_in": "r²SCAN", "starting_structure": "a calculated one from the Alexandria database"}, "values": {"unscreened_plasma_energy_of_free_electrons_eV": 3.36, "lowest_plasmon_eV": 12.76, "interband_onset_eV": null, "reflectance_percent": {"450 nm": 56, "550 nm": 58, "633 nm": 53, "650 nm": 51}, "permittivity_at_633_nm": {"ε1": 13, "ε2": 25}, "dip_in_reflectance": {"wavelength_nm": 670, "reflectance_percent": 50}, "interband_ε2": {"0.5 eV": 53, "0.75 eV": 55, "1 eV": 45, "1.25 eV": 33, "1.5 eV": 26, "2 eV": 28, "3 eV": 16, "5 eV": 8.6}, "colour_CIELAB": {"L*": 81, "a*": -3, "b*": 1, "C*": 3}, "sunlight_absorbed_by_an_opaque_piece_percent": 42, "daylight_through_a_10_nm_film_percent": 15, "absorption_of_a_small_sphere_in_water_um2_per_um3": {"400 to 700 nm": 12, "700 to 1350 nm": 4.7}, "mean_interband_ε2_from_800_to_2500_nm": 43}, "ground_state": {"method": "r²SCAN", "program": "dft", "energy_above_hull_meV_per_atom": 99, "magnetic_order": "none"}, "notes_on_the_results": {"notes": ["The mean ε₁ first rises through zero at 0.44 eV, but with an ε₂ of 65 that is too damped to count as a plasmon. The lowest zero that is sharp, or has little loss, is the plasmon at 12.76 eV.", "Up to 8 eV, the mean ε₂ of the transitions between bands has a local peak of 32 at 2.1 eV. It is already over 1 at 0.3 eV, the lowest energy that is looked at, so no onset is given. A clear window, in which it stays under 1 just above the plasmon, is looked for only where the plasmon lies under 5 eV.", "Between 0.5 and 5 eV, a small sphere of it in water absorbs with its most prominent peak at 1.62 eV, where its cross-section for each volume is 7.4 μm² per μm³ and ε is 3.3 + 21i. By 5 eV that cross-section has risen further, to 60. The sphere's plasmon needs ε₁ near −3.5 and a small ε₂."]}, "run_times": {"this_property": ["r²SCAN single point with independent-particle optics (6 atoms, 8×8×8 k-mesh, 115 bands, k·p interpolation between the k-points): 44 s on 4 vCPUs (AMD EPYC)."]}}